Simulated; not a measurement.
{"formula": "CuSO4", "space_group": "Pnma", "property": "Raman spectrum", "method": {"name": "harmonic modes at Γ, from force constants by displacements in r²SCAN, and Raman tensors by perturbation theory in PBEsol, with Placzek's formula for a powder's areas at 532 nm and 300 K, off resonance", "program": "The DFT code, with our own scripts for the modes, their symmetries and their areas", "known_error": "In our tests on 11 magnets with a gap, ten of them with a U, half of 62 measured Raman lines were met within 1.2%, and nine in ten within 3.8%."}, "notes": ["Strongest means of largest area. Widths aren't calculated, and a narrow line may stand taller.", "At third order the DFT code takes a magnet only in a GGA without a U, whose gap is usually far too narrow, and the response may then be several times too large. So the lines' areas, the permittivity and any longitudinal frequency are unsettled, and nothing that rests on them counts as a value.", "Only a few kinds of bond are examined in naming a mode's motion, so it may also stretch others.", "Scattering by magnons is left out.", "The remaining notes are on the crystal's structure and ground state.", "r²SCAN can choose the wrong magnetic order, or give one to a crystal that really has none."], "caution": "Some of these results are doubtful; see the notes after them.", "structure": {"cell": {"a": 8.386, "b": 6.665, "c": 4.877}, "sites": [["Cu", "4a", 0, 0, 0], ["S", "4c", 0.1837, 0.25, 0.4471], ["O", "4c", 0.1305, 0.25, 0.7305], ["O", "4c", 0.3661, 0.25, 0.4333], ["O", "8d", 0.1334, 0.0652, 0.3059]], "relaxed_in": "r²SCAN", "starting_structure": "a measured one from the Crystallography Open Database"}, "values": {"lines_allowed_by_symmetry": 30, "strongest_line_cm-1": null, "strongest_line_percent_of_area": null, "strongest_line_efficiency_1e-9_per_cm_per_sr": null, "total_efficiency_1e-9_per_cm_per_sr": null, "lines": [{"frequency_cm-1": 112, "symmetry": "B3g", "area_percent_of_strongest": null, "kinetic_energy_and_motion": "O 68%, S 32%; shifts SO₄ groups"}, {"frequency_cm-1": 112, "symmetry": "Ag", "area_percent_of_strongest": null, "kinetic_energy_and_motion": "O 77%, S 23%; shifts SO₄ groups"}, {"frequency_cm-1": 131, "symmetry": "B2g", "area_percent_of_strongest": null, "kinetic_energy_and_motion": "O 96%; turns SO₄ groups"}, {"frequency_cm-1": 164, "symmetry": "B1g", "area_percent_of_strongest": null, "kinetic_energy_and_motion": "O 89%; turns SO₄ groups"}, {"frequency_cm-1": 181, "symmetry": "B2g", "area_percent_of_strongest": null, "kinetic_energy_and_motion": "O 73%, S 27%; shifts SO₄ groups"}, {"frequency_cm-1": 188, "symmetry": "Ag", "area_percent_of_strongest": null, "kinetic_energy_and_motion": "O 87%"}, {"frequency_cm-1": 195, "symmetry": "B3g", "area_percent_of_strongest": null, "kinetic_energy_and_motion": "O 99%; turns SO₄ groups"}, {"frequency_cm-1": 200, "symmetry": "B1g", "area_percent_of_strongest": null, "kinetic_energy_and_motion": "O 79%, S 21%; shifts SO₄ groups"}, {"frequency_cm-1": 224, "symmetry": "Ag", "area_percent_of_strongest": null, "kinetic_energy_and_motion": "O 78%, S 22%; shifts SO₄ groups"}, {"frequency_cm-1": 262, "symmetry": "B2g", "area_percent_of_strongest": null, "kinetic_energy_and_motion": "O 69%, S 31%; shifts SO₄ groups"}, {"frequency_cm-1": 280, "symmetry": "B3g", "area_percent_of_strongest": null, "kinetic_energy_and_motion": "O 100%; turns SO₄ groups"}, {"frequency_cm-1": 340, "symmetry": "B1g", "area_percent_of_strongest": null, "kinetic_energy_and_motion": "O 96%; turns SO₄ groups"}, {"frequency_cm-1": 449, "symmetry": "Ag", "area_percent_of_strongest": null, "kinetic_energy_and_motion": "O 97%; bends SO₄ groups"}, {"frequency_cm-1": 464, "symmetry": "B1g", "area_percent_of_strongest": null, "kinetic_energy_and_motion": "O 97%; bends SO₄ groups"}, {"frequency_cm-1": 478, "symmetry": "B3g", "area_percent_of_strongest": null, "kinetic_energy_and_motion": "O 99%; bends SO₄ groups"}, {"frequency_cm-1": 480, "symmetry": "B2g", "area_percent_of_strongest": null, "kinetic_energy_and_motion": "O 97%; bends SO₄ groups"}, {"frequency_cm-1": 553, "symmetry": "Ag", "area_percent_of_strongest": null, "kinetic_energy_and_motion": "O 74%, S 26%; bends SO₄ groups"}, {"frequency_cm-1": 566, "symmetry": "B2g", "area_percent_of_strongest": null, "kinetic_energy_and_motion": "O 76%, S 24%; bends SO₄ groups"}, {"frequency_cm-1": 582, "symmetry": "B2g", "area_percent_of_strongest": null, "kinetic_energy_and_motion": "O 79%, S 21%; bends SO₄ groups"}, {"frequency_cm-1": 591, "symmetry": "Ag", "area_percent_of_strongest": null, "kinetic_energy_and_motion": "O 73%, S 27%; bends SO₄ groups"}, {"frequency_cm-1": 668, "symmetry": "B3g", "area_percent_of_strongest": null, "kinetic_energy_and_motion": "O 73%, S 27%; bends SO₄ groups"}, {"frequency_cm-1": 672, "symmetry": "B1g", "area_percent_of_strongest": null, "kinetic_energy_and_motion": "O 80%, S 20%; bends SO₄ groups"}, {"frequency_cm-1": 880, "symmetry": "Ag", "area_percent_of_strongest": null, "kinetic_energy_and_motion": "O 65%, S 35%; stretches S–O antisymmetrically"}, {"frequency_cm-1": 945, "symmetry": "B2g", "area_percent_of_strongest": null, "kinetic_energy_and_motion": "O 86%; stretches S–O"}, {"frequency_cm-1": 1035, "symmetry": "Ag", "area_percent_of_strongest": null, "kinetic_energy_and_motion": "O 92%; stretches S–O"}, {"frequency_cm-1": 1117, "symmetry": "B2g", "area_percent_of_strongest": null, "kinetic_energy_and_motion": "O 68%, S 32%; stretches S–O antisymmetrically"}, {"frequency_cm-1": 1143, "symmetry": "B3g", "area_percent_of_strongest": null, "kinetic_energy_and_motion": "O 61%, S 39%; stretches S–O antisymmetrically"}, {"frequency_cm-1": 1164, "symmetry": "B1g", "area_percent_of_strongest": null, "kinetic_energy_and_motion": "O 58%, S 42%; stretches S–O antisymmetrically"}, {"frequency_cm-1": 1165, "symmetry": "Ag", "area_percent_of_strongest": null, "kinetic_energy_and_motion": "O 57%, S 43%; stretches S–O antisymmetrically"}, {"frequency_cm-1": 1184, "symmetry": "B2g", "area_percent_of_strongest": null, "kinetic_energy_and_motion": "O 57%, S 43%; stretches S–O antisymmetrically"}], "optical_modes_by_where_symmetry_allows_them": {"Raman": "9Ag + 6B1g + 9B2g + 6B3g", "infrared": "11B1u + 8B2u + 11B3u", "neither Raman nor infrared": "9Au"}, "mean_electronic_permittivity_in_PBEsol": null}, "ground_state": {"method": "r²SCAN", "program": "dft", "energy_above_hull_meV_per_atom": 0, "magnetic_order": "antiferromagnetic"}, "notes_on_the_results": {"notes": ["By the unsettled areas, the line of largest area, at 1165 cm⁻¹ and of symmetry Ag, has an efficiency of 99260 × 10⁻⁹ per cm and steradian, and 32% of the area of all the lines. Together, they have 312693 × 10⁻⁹ per cm and steradian.", "The line at 112 cm⁻¹ is 79% as strong as the strongest, so the calculation's error could make them change places.", "In the vibration at 1165 cm⁻¹, with the largest move of an atom taken as 0.1 Å, the first-order changes of length include −0.06 to +0.16 Å for S–O (1.45 to 1.53 Å long, and changing most at 1.45) and 0.00 to +0.02 Å for Cu–O (1.91 to 2.04 Å long, and changing most at 1.91).", "For the three strongest lines by the unsettled areas, the sites with at least 15% of the kinetic energy are: O1 (50%) and S (43%) in the Ag line at 1165 cm⁻¹; O3 (57%) and S (23%) in the Ag line at 112 cm⁻¹; O2 (64%) and S (35%) in the Ag line at 880 cm⁻¹. An element's sites are numbered in the structure's order.", "With a least direct gap of only 0.46 eV in PBEsol, the Raman strengths are rough, and in our test a gap of 1.2 eV gave ZnO the wrong strongest line. They grow fast as a gap narrows, so any error in the gap shows in them, and a laser of 2.33 eV that is near the real gap, or above it, gives other strengths, by resonance.", "A separate calculation of its harmonic spectrum, by frozen waves, found no imaginary mode at its own wavevectors.", "The remaining notes are on the crystal's structure and ground state.", "Without a U, the gap in r²SCAN of a compound with moments on an open d shell can be several times too narrow."]}, "run_times": {"this_property": ["r²SCAN finite-difference Γ-point phonons with their ground state (24 atoms, 90 k-points, spin-polarised): 26 min on 16 vCPUs (AMD EPYC).", "PBEsol single point (24 atoms, 36 k-points, spin-polarised): 13 s on 4 vCPUs (AMD EPYC).", "PBEsol single point (24 atoms, 144 k-points, spin-polarised): 12 s on 16 vCPUs (AMD EPYC).", "PBEsol DFPT Raman tensors and χ⁽²⁾ with their ground state (24 atoms, 60 k-points, 480-point k-mesh for the field's response in a reduced basis, spin-polarised): 90 min on 32 vCPUs (AMD EPYC).", "PBEsol single point with band energies, 3 runs (24 atoms, 144 k-points, spin-polarised): from 15 s (bands at 30 k-points) to 37 s (bands at 160 k-points) on 16 vCPUs (AMD EPYC), summing to 70 s.", "Together these used 55 vCPU-hours."]}}